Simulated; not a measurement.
{"formula": "Sr16V12O39", "space_group": "P1", "property": "band gap", "method": {"name": "HSE06, without phonons or spin–orbit coupling", "program": "dft", "known_error": "In our tests on seven magnetic oxides of Ti or V, HSE06's gap was 0.9 to 2.2 eV wider than the measured one."}, "notes": ["Whether the gap is direct is left open, since the calculated cell is nearly 4 copies of a smaller one, whose bands it folds together.", "HSE06 can hold up moments and open a false gap in a compound that is really a metal, as many with one d electron or a mixed valence are.", "The remaining notes are on the crystal's structure and ground state.", "r²SCAN+U can choose the wrong magnetic order, or give one to a crystal that really has none."], "caution": "The crystal's structure or ground state is in some doubt; see the notes after the results.", "values": {"band_gap_eV": 1.36, "gap_type": null, "least_direct_gap_eV": null, "sizes_of_the_largest_moments_within_atomic_spheres_μB": {"V": 1.38}}, "structure": {"cell": {"a": 7.715, "b": 8.628, "c": 14.308, "alpha": 79.55, "beta": 82.26, "gamma": 63.45}, "sites": [["Sr", "1a", 0, 0, 0], ["Sr", "1a", 0.0267, 0.0703, 0.7332], ["Sr", "1a", 0.1624, 0.3757, 0.5448], ["Sr", "1a", 0.1919, 0.4439, 0.2741], ["Sr", "1a", 0.2314, 0.5111, 0.0004], ["Sr", "1a", 0.2685, 0.5757, 0.7341], ["Sr", "1a", 0.4168, 0.8659, 0.5442], ["Sr", "1a", 0.4492, 0.9307, 0.2742], ["Sr", "1a", 0.4827, -0.0001, 0.0004], ["Sr", "1a", 0.5184, 0.0698, 0.7367], ["Sr", "1a", 0.6731, 0.3748, 0.5445], ["Sr", "1a", 0.71, 0.4439, 0.2741], ["Sr", "1a", 0.7397, 0.5116, 0.0005], ["Sr", "1a", 0.7703, 0.5779, 0.7343], ["Sr", "1a", 0.928, 0.8664, 0.5438], ["Sr", "1a", 0.9658, 0.9308, 0.2741], ["V", "1a", 0.0611, 0.1544, 0.4134], ["V", "1a", 0.097, 0.22, 0.1373], ["V", "1a", 0.1298, 0.2915, 0.8611], ["V", "1a", 0.3122, 0.6506, 0.4157], ["V", "1a", 0.346, 0.7203, 0.1405], ["V", "1a", 0.383, 0.7863, 0.8598], ["V", "1a", 0.5601, 0.1471, 0.4307], ["V", "1a", 0.5984, 0.2239, 0.1245], ["V", "1a", 0.6309, 0.2933, 0.857], ["V", "1a", 0.8106, 0.6526, 0.418], ["V", "1a", 0.8472, 0.7186, 0.1398], ["V", "1a", 0.879, 0.797, 0.8573], ["O", "1a", -0.0007, 0.5501, 0.868], ["O", "1a", 0.0451, 0.1159, 0.5542], ["O", "1a", 0.0535, 0.6539, 0.4142], ["O", "1a", 0.0801, 0.1871, 0.2711], ["O", "1a", 0.1044, 0.7167, 0.141], ["O", "1a", 0.1123, 0.2557, 0.0044], ["O", "1a", 0.1295, 0.7913, 0.8624], ["O", "1a", 0.1458, 0.3294, 0.7214], ["O", "1a", 0.1877, 0.9004, 0.4138], ["O", "1a", 0.2231, 0.9684, 0.1365], ["O", "1a", 0.258, 0.034, 0.8648], ["O", "1a", 0.2905, 0.622, 0.5569], ["O", "1a", 0.3262, 0.6916, 0.2785], ["O", "1a", 0.3299, 0.1596, 0.4028], ["O", "1a", 0.3507, 0.2202, 0.1391], ["O", "1a", 0.3691, 0.7419, 0.0038], ["O", "1a", 0.3733, 0.2915, 0.8631], ["O", "1a", 0.3967, 0.831, 0.7178], ["O", "1a", 0.4321, 0.4102, 0.4164], ["O", "1a", 0.4785, 0.4471, 0.1573], ["O", "1a", 0.5017, 0.5504, 0.8588], ["O", "1a", 0.5412, 0.1203, 0.5601], ["O", "1a", 0.5685, 0.6537, 0.4144], ["O", "1a", 0.5913, 0.7168, 0.1407], ["O", "1a", 0.6124, 0.2593, 0.9981], ["O", "1a", 0.6306, 0.7915, 0.8629], ["O", "1a", 0.6498, 0.3245, 0.7199], ["O", "1a", 0.6847, 0.9085, 0.4107], ["O", "1a", 0.7099, 0.9852, 0.1552], ["O", "1a", 0.7605, 0.0311, 0.8622], ["O", "1a", 0.794, 0.6177, 0.5569], ["O", "1a", 0.792, 0.1596, 0.403], ["O", "1a", 0.8301, 0.686, 0.2725], ["O", "1a", 0.8424, 0.2201, 0.1392], ["O", "1a", 0.8538, 0.7704, 0.0108], ["O", "1a", 0.8863, 0.2916, 0.8631], ["O", "1a", 0.8994, 0.8242, 0.7195], ["O", "1a", 0.9378, 0.4009, 0.4136], ["O", "1a", 0.9699, 0.4744, 0.1373]], "relaxed_in": "r²SCAN+U (U = 1 eV on V)", "starting_structure": "a calculated one from the Materials Project"}, "ground_state": {"method": "r²SCAN+U", "program": "dft", "energy_above_hull_meV_per_atom": 0, "band_gap_eV": 0.34, "magnetic_order": "ferrimagnetic", "kind_of_order_is_decided_in_this_method": false}, "notes_on_the_results": {"notes": ["The remaining notes are on the crystal's structure and ground state.", "The magnetic order is undecided, since the lowest states are too close to rank with confidence."]}, "run_times": {"this_property": ["HSE06 single point with band energies (67 atoms, 6 k-points, bands at 7 k-points, spin-polarised): 6.1 min on 32 vCPUs (AMD EPYC)."]}}